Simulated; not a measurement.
{"material": "amorphous SiO₂/largely crystalline HfO₂ with an oxide layer of 50% Be and 50% Nb", "family": "dipole layers between amorphous silica and largely crystalline hafnia", "design": {"dopant": "Nb", "codopant": "Be", "share": 50}, "added_cations_1e14_per_cm2": {"Be": 3.63, "Nb": 3.63}, "method": "Learned potentials made this structure. NEP89 quenched the two films, and PET-MAD relaxed them, and then, with every mass set to 25 u, melted the middle of the stack at 5000 K, held it at 3200 K for 4.5 ps, cooled it to 1400 K in 9 ps and then to 100 K, and relaxed it. r²SCAN at 500 eV (PAW, Γ point, dipole correction) then relaxed it for up to 12 steps, towards 0.12 eV/Å. Atoms tagged 0 stayed where the potentials put them, and those tagged 2 moved as one body. The undoped stacks' and crystalline oxides' values were calculated beforehand in the DFT code, with the same PAW files. A threshold shift is the vacuum step of a blank, which is the same stack with a layer of HfO₂, less this stack's.", "check_against_measurements": "This method missed its check: for six elements, differences between mean shifts were 0.32 V off, where 0.25 was allowed and predicting no change gives 0.44. That supports a large change's direction, and not its size. The other quantities are unchecked. No measured shift was compared for Be. No measured shift was compared for Nb.", "limits": "There is no silicon channel, gate metal or fixed charge, and the layer was put at the interface by hand. The potentials have no explicit long-range electrostatics. PET-MAD's energies favour large dipoles more than r²SCAN's do, so it probably exaggerates differences between layers. The slab's free faces can set its gap. The melt's height is fixed by an assumed volume for each oxide, which the added thickness mostly repeats.", "note": "This is one small glass. Its step scatters from glass to glass by 0.6 to 1.2 V, depending on the layer, so only the mean of many is a prediction. A state's shares are as the DFT code divides it among the atoms, and another division would give other shares.", "zero_of_the_shifts": "The blank only adds HfO₂ to HfO₂, which should shift nothing, yet its vacuum step lies 0.26 ± 0.05 V from that of the stack with no layer, for an unknown cause. So the zero of these shifts is unsure by about that much, and those from the blank were mostly more negative than the measured ones. This layer's mean shift is negative from the blank and positive from the stack with no layer, so the calculation doesn't show which way it moves a threshold.", "threshold_shift_of_all_cells_V": {"mean": -0.103, "standard_error": 0.074, "cells": 126, "mean_from_the_stack_with_no_layer": 0.166}, "r2SCAN": {"vacuum_step_hafnia_less_silica_eV": -1.035, "slab_gap_eV": 3.316, "highest_filled_state_shares": {"O": 0.95, "Si": 0.03, "Hf": 0.0, "Nb": 0.01, "Be": 0.02}, "lowest_empty_state_shares": {"O": 0.33, "Si": 0.01, "Hf": 0.01, "Nb": 0.64, "Be": 0.01}, "threshold_shift_V": -0.819, "largest_force_left_eV_per_angstrom": 0.032, "dopants": {"Be": {"effective_coordination_number": 3.4, "oxygen_bond_angstrom": 1.6, "share_of_its_oxygens_on_Si": 0.83, "share_of_its_oxygens_on_Hf": 0.17}, "Nb": {"effective_coordination_number": 4.72, "oxygen_bond_angstrom": 1.928, "share_of_its_oxygens_on_Si": 0.63, "share_of_its_oxygens_on_Hf": 0.32}}, "Si_O_Si_bridges": 39, "oxygens_on_one_Si": 20, "O_O_bonds": 0}, "structure_from_the_learned_potentials": {"cell_angstrom": [10.5, 10.5, 29.0], "elements": "O O O O O O O O O O Si O O Si O Si O Si Si Si O O Si O Si Si O O O O O O O O O Si Si Si Si O O O O Si Si Si Si O O O O O O Si O Si Si Si O Si Si O O O Si O O O O O O O Hf O O Hf O O O Hf Hf O Hf O Hf Hf Hf Hf O Hf O O Hf O O O Hf Hf Hf O O O O O O O O O O O O Hf Hf O Hf Hf O O O Hf O O Hf O O O O O Hf O O O O O O Hf O O Hf O O O O Hf O O O O O O Nb O Nb Nb Nb O O Be Be O O O O Be O Be", "tags": "0000001010011001100101110011100000010111111100110101001010111010101111111112112222111122112121221122222111122212112212111111212121221221221122221111111111111111111111", "positions_angstrom": [[5.554, 1.892, 6.414], [6.562, 4.452, 5.906], [10.26, 9.547, 7.852], [0.335, 1.472, 8.971], [4.855, 10.169, 7.779], [3.696, 0.195, 5.438], [1.229, 6.528, 14.897], [0.95, 10.071, 5.525], [0.421, 9.526, 10.405], [6.982, 8.707, 7.88], [5.445, 3.518, 6.709], [3.681, 7.406, 13.788], [3.238, 1.988, 14.278], [2.313, 3.588, 6.342], [0.058, 5.784, 8.117], [4.338, 6.415, 9.776], [9.466, 5.424, 16.133], [0.138, 5.9, 6.503], [1.889, 1.726, 8.574], [4.776, 6.621, 12.822], [4.656, 7.613, 8.684], [2.871, 5.856, 9.178], [0.222, 8.15, 11.299], [7.949, 4.064, 10.108], [2.177, 0.62, 5.898], [10.296, 10.442, 9.18], [0.658, 3.503, 16.399], [7.487, 10.166, 11.995], [5.829, 3.069, 14.912], [8.821, 9.131, 5.821], [3.919, 3.954, 6.251], [5.776, 3.847, 8.298], [0.394, 7.495, 6.153], [2.238, 0.575, 7.507], [6.264, 9.827, 5.638], [6.186, 4.225, 13.831], [7.304, 8.705, 6.266], [2.022, 3.118, 10.968], [1.221, 5.705, 9.413], [8.486, 7.85, 14.639], [9.142, 2.433, 11.84], [5.761, 5.615, 9.91], [3.262, 3.577, 11.926], [10.26, 2.054, 15.999], [7.601, 5.665, 6.349], [6.919, 4.729, 9.103], [6.457, 0.111, 13.156], [1.082, 8.833, 15.92], [7.612, 5.646, 7.971], [1.14, 4.264, 10.236], [9.173, 5.46, 5.902], [6.938, 1.745, 10.541], [2.057, 3.175, 7.89], [10.387, 9.056, 6.309], [8.704, 0.05, 9.609], [5.102, 0.3, 6.295], [2.552, 3.106, 13.334], [5.566, 8.991, 8.644], [6.376, 6.998, 12.733], [7.334, 0.166, 10.461], [4.751, 9.669, 15.06], [7.103, 7.134, 5.812], [1.118, 8.408, 12.693], [1.957, 2.213, 5.476], [7.741, 2.946, 11.308], [1.336, 4.87, 5.992], [4.084, 6.814, 11.34], [3.015, 7.048, 17.908], [1.234, 2.487, 12.347], [0.789, 6.912, 10.406], [2.59, 1.927, 10.016], [6.908, 3.721, 12.47], [4.84, 3.17, 18.31], [7.244, 5.208, 14.643], [8.335, 7.046, 19.933], [1.369, 7.302, 22.029], [6.041, 4.741, 17.578], [8.374, 4.847, 18.633], [8.369, 5.936, 23.505], [10.119, 4.637, 23.134], [4.872, 2.052, 22.032], [4.872, 5.933, 23.501], [10.012, 5.781, 19.438], [8.4, 1.764, 19.912], [1.564, 3.0, 18.154], [8.445, 8.422, 18.244], [6.617, 9.885, 23.131], [6.622, 4.64, 23.132], [8.492, 2.704, 16.299], [6.756, 0.628, 19.385], [6.618, 8.413, 21.739], [10.092, 7.187, 18.027], [1.368, 2.051, 22.034], [1.376, 7.052, 19.885], [1.368, 8.742, 23.554], [8.367, 0.684, 23.509], [4.684, 8.28, 18.053], [10.119, 0.563, 19.408], [10.117, 9.887, 23.132], [3.12, 3.162, 21.748], [10.12, 3.163, 21.746], [8.366, 8.742, 23.551], [4.873, 3.493, 23.559], [10.387, 1.813, 17.825], [1.342, 9.811, 19.666], [4.801, 7.031, 19.814], [1.128, 4.563, 19.351], [4.866, 0.683, 23.504], [10.119, 8.412, 21.742], [3.119, 8.414, 21.742], [3.231, 1.801, 17.968], [8.369, 7.301, 22.027], [3.071, 5.69, 19.405], [6.067, 9.728, 9.99], [4.868, 7.301, 22.028], [3.12, 4.637, 23.134], [1.413, 1.82, 19.893], [1.37, 5.932, 23.503], [1.987, 4.312, 14.161], [6.546, 5.808, 19.355], [7.354, 10.081, 17.391], [3.181, 4.301, 17.894], [1.36, 8.399, 18.19], [9.65, 5.39, 13.4], [8.37, 3.494, 23.559], [8.384, 9.743, 19.693], [10.116, 5.884, 21.547], [4.941, 1.811, 19.91], [8.369, 2.05, 22.034], [10.167, 9.675, 17.779], [1.369, 3.49, 23.562], [3.112, 0.635, 21.548], [4.893, 4.526, 19.794], [3.119, 5.886, 21.548], [10.115, 0.634, 21.549], [3.181, 0.388, 19.418], [4.869, 8.741, 23.555], [6.616, 0.635, 21.548], [7.772, 4.518, 16.563], [3.048, 9.555, 17.889], [1.366, 0.682, 23.506], [6.621, 5.885, 21.544], [6.622, 3.164, 21.745], [3.118, 9.888, 23.132], [6.666, 7.402, 18.025], [7.481, 0.583, 14.348], [6.411, 1.913, 17.745], [1.142, 0.971, 15.764], [10.16, 2.801, 14.399], [3.136, 9.892, 14.714], [8.227, 6.828, 13.291], [5.413, 1.293, 12.971], [1.969, 8.11, 14.344], [0.224, 4.863, 14.842], [7.383, 1.02, 16.137], [9.253, 7.724, 11.85], [9.369, 0.582, 15.868], [2.468, 0.811, 15.033], [4.956, 1.814, 14.377], [5.248, 0.649, 15.598], [4.866, 5.104, 13.434], [5.094, 9.835, 19.317], [5.636, 9.331, 13.746], [10.18, 2.493, 12.884], [4.959, 8.516, 16.13], [0.17, 10.152, 16.231]]}, "structure_after_r2SCAN": {"cell_angstrom": [10.5, 10.5, 29.0], "elements": "O O O O O O O O O O Si O O Si O Si O Si Si Si O O Si O Si Si O O O O O O O O O Si Si Si Si O O O O Si Si Si Si O O O O O O Si O Si Si Si O Si Si O O O Si O O O O O O O Hf O O Hf O O O Hf Hf O Hf O Hf Hf Hf Hf O Hf O O Hf O O O Hf Hf Hf O O O O O O O O O O O O Hf Hf O Hf Hf O O O Hf O O Hf O O O O O Hf O O O O O O Hf O O Hf O O O O Hf O O O O O O Nb O Nb Nb Nb O O Be Be O O O O Be O Be", "tags": "0000001010011001100101110011100000010111111100110101001010111010101111111112112222111122112121221122222111122212112212111111212121221221221122221111111111111111111111", "positions_angstrom": [[5.554, 1.892, 6.414], [6.562, 4.452, 5.906], [10.26, 9.547, 7.852], [0.335, 1.472, 8.971], [4.855, 10.169, 7.779], [3.696, 0.195, 5.438], [1.438, 6.797, 14.988], [0.95, 10.071, 5.525], [0.495, 9.578, 10.377], [6.982, 8.707, 7.88], [5.445, 3.518, 6.709], [3.765, 7.597, 13.72], [3.367, 2.331, 14.233], [2.313, 3.588, 6.342], [0.058, 5.784, 8.117], [4.339, 6.412, 9.763], [9.615, 5.763, 16.023], [0.138, 5.9, 6.503], [1.889, 1.726, 8.574], [4.809, 6.742, 12.77], [4.656, 7.613, 8.684], [2.878, 5.86, 9.152], [0.278, 8.214, 11.26], [8.019, 4.096, 10.042], [2.177, 0.62, 5.898], [10.296, 10.442, 9.18], [0.851, 3.865, 16.196], [7.527, 10.268, 11.952], [6.039, 3.23, 14.838], [8.821, 9.131, 5.821], [3.919, 3.954, 6.251], [5.776, 3.847, 8.298], [0.394, 7.495, 6.153], [2.238, 0.575, 7.507], [6.264, 9.827, 5.638], [6.337, 4.402, 13.742], [7.304, 8.705, 6.266], [2.103, 3.182, 10.895], [1.227, 5.736, 9.396], [8.473, 8.13, 14.522], [9.239, 2.505, 11.79], [5.761, 5.608, 9.912], [3.376, 3.716, 11.763], [10.38, 2.425, 15.856], [7.601, 5.665, 6.349], [6.919, 4.729, 9.103], [6.512, 0.327, 13.068], [1.144, 9.2, 15.776], [7.612, 5.646, 7.971], [1.15, 4.289, 10.198], [9.173, 5.46, 5.902], [7.007, 1.808, 10.499], [2.057, 3.175, 7.89], [10.387, 9.056, 6.309], [8.71, 0.049, 9.57], [5.102, 0.3, 6.295], [2.68, 3.384, 13.216], [5.566, 8.991, 8.644], [6.384, 7.179, 12.635], [7.351, 0.213, 10.414], [4.817, 9.937, 14.954], [7.103, 7.134, 5.812], [1.174, 8.48, 12.647], [1.957, 2.213, 5.476], [7.835, 3.005, 11.256], [1.336, 4.87, 5.992], [4.075, 6.85, 11.308], [3.127, 7.526, 17.773], [1.359, 2.634, 12.318], [0.828, 6.949, 10.397], [2.62, 1.934, 9.997], [7.027, 3.853, 12.392], [4.956, 3.668, 18.148], [7.368, 5.439, 14.504], [8.463, 7.541, 19.772], [1.496, 7.807, 21.861], [6.169, 5.222, 17.424], [8.491, 5.315, 18.518], [8.496, 6.442, 23.337], [10.246, 5.142, 22.966], [4.998, 2.558, 21.864], [4.998, 6.439, 23.334], [10.137, 6.281, 19.281], [8.522, 2.264, 19.729], [1.693, 3.473, 17.999], [8.557, 8.912, 18.107], [6.744, 10.391, 22.963], [6.749, 5.146, 22.964], [8.631, 3.098, 16.187], [6.876, 1.135, 19.218], [6.745, 8.918, 21.572], [10.2, 7.663, 17.862], [1.495, 2.556, 21.866], [1.486, 7.544, 19.725], [1.495, 9.247, 23.386], [8.494, 1.189, 23.341], [4.804, 8.754, 17.946], [10.24, 1.035, 19.253], [10.244, 10.393, 22.964], [3.247, 3.668, 21.58], [10.246, 3.668, 21.578], [8.493, 9.248, 23.384], [5.0, 3.999, 23.391], [10.531, 2.248, 17.655], [1.468, 10.3, 19.501], [4.919, 7.52, 19.662], [1.238, 5.057, 19.162], [4.993, 1.189, 23.336], [10.246, 8.918, 21.574], [3.246, 8.92, 21.574], [3.354, 2.279, 17.794], [8.496, 7.806, 21.859], [3.176, 6.171, 19.248], [6.081, 9.766, 9.97], [4.995, 7.807, 21.86], [3.247, 5.142, 22.966], [1.534, 2.318, 19.727], [1.497, 6.438, 23.335], [2.071, 4.673, 13.869], [6.668, 6.292, 19.197], [7.446, 10.565, 17.252], [3.297, 4.784, 17.745], [1.479, 8.874, 18.034], [9.758, 5.731, 13.299], [8.497, 3.999, 23.391], [8.499, 10.24, 19.547], [10.243, 6.39, 21.379], [5.066, 2.318, 19.742], [8.496, 2.556, 21.866], [10.279, 10.144, 17.63], [1.496, 3.996, 23.394], [3.239, 1.141, 21.38], [5.015, 5.023, 19.638], [3.246, 6.391, 21.38], [10.242, 1.14, 21.381], [3.309, 0.877, 19.246], [4.996, 9.247, 23.387], [6.743, 1.141, 21.38], [7.932, 4.906, 16.487], [3.175, 10.033, 17.726], [1.493, 1.188, 23.338], [6.748, 6.391, 21.376], [6.749, 3.669, 21.577], [3.245, 10.394, 22.964], [6.788, 7.892, 17.889], [7.56, 0.854, 14.211], [6.51, 2.403, 17.564], [1.232, 1.313, 15.595], [10.242, 3.158, 14.268], [3.214, 10.183, 14.572], [8.238, 7.075, 13.2], [5.463, 1.505, 12.872], [2.077, 8.358, 14.283], [0.36, 5.206, 14.7], [7.459, 1.461, 15.952], [9.268, 7.904, 11.744], [9.447, 0.982, 15.705], [2.573, 1.117, 14.918], [5.048, 2.045, 14.288], [5.318, 0.911, 15.498], [4.961, 5.22, 13.39], [5.213, 10.341, 19.166], [5.697, 9.558, 13.658], [10.295, 2.706, 12.804], [5.005, 8.771, 16.003], [0.252, 10.544, 16.066]]}, "run_times": ["melt and quench of 2 cells with the learned potential PET-MAD, 64 runs (166 atoms): 3,505 to 8,430 s each on 4 vCPUs (AMD EPYC).", "r²SCAN relaxation, 128 runs (166 atoms): 115 to 928 s each on 16 vCPUs (AMD EPYC, Intel Xeon).", "HSE06 single point, 4 runs (166 atoms): 408 to 660 s each on 16 vCPUs (AMD EPYC, Intel Xeon)."]}